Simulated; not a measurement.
{"formula": "C7H5CuN6S", "space_group": "P2_1/c", "property": "refractive index and optical absorption", "method": {"name": "r²SCAN+rVV10 by independent particles, moved to HSE06's gap, without excitons, local fields, phonons or spin–orbit coupling", "program": "dft", "known_error": "In our tests on 54 crystals with direct gaps over 1.2 eV, it missed the refractive index measured below the gap by 3% on average, while Abbe numbers were about a quarter too high, and absorption near the edge was often only half the measured."}, "notes": ["The onsets share the error of HSE06's gap. In our tests on 80 compounds of Cu or Ag, HSE06 missed the measured gap by 0.35 eV on average, and was usually too narrow.", "Coordinates of k are in the reciprocal axes of the conventional cell.", "The remaining notes are on the crystal's structure and ground state.", "r²SCAN+rVV10 puts Cu's and Ag's filled d levels too high, so such a compound's gap is typically 0.6 to 1.1 eV too narrow, and can close."], "caution": "Some of these results are doubtful; see the notes after them.", "values": {"refractive_index_at_long_wavelengths": 2.03, "electronic_permittivity": 4.11, "refractive_index_at_589_nm": 2.14, "refractive_index_at_589_nm_by_polarisation": {"at 43° from c": 1.68, "along b": 2.31, "at 30° from a": 2.39}, "birefringence_at_long_wavelengths": 0.589, "birefringence_at_589_nm": 0.717, "abbe_number": null, "onset_of_direct_absorption_at_1_per_μm_eV": 1.74, "onset_above_band_gap_eV": 0.06, "onset_of_direct_absorption_at_10_per_μm_eV": 2.68, "direct_absorption_at_589_nm_per_μm": 5.9, "efficiency_of_an_ideal_solar_cell_0.5_μm_thick_by_direct_absorption_percent": 26.0}, "structure": {"cell": {"a": 5.622, "b": 17.792, "c": 8.945, "beta": 102.05}, "sites": [["Cu", "4e", 0.159, 0.028, 0.3503], ["C", "4e", 0.084, 0.1752, 0.521], ["C", "4e", 0.2078, 0.1951, 0.9776], ["C", "4e", 0.2317, 0.2274, 0.4561], ["C", "4e", 0.3483, 0.1456, 0.9157], ["C", "4e", 0.384, 0.5381, 0.283], ["C", "4e", 0.4027, 0.2024, 0.3739], ["C", "4e", 0.4613, 0.7458, 0.6855], ["N", "4e", 0.0641, 0.6972, 0.8877], ["N", "4e", 0.0783, 0.5763, 0.9121], ["N", "4e", 0.0777, 0.0997, 0.5039], ["N", "4e", 0.1615, 0.6348, 0.8478], ["N", "4e", 0.4488, 0.0265, 0.2737], ["N", "4e", 0.4923, 0.6719, 0.6648], ["H", "4e", 0.0783, 0.1738, 0.0413], ["H", "4e", 0.3858, 0.6366, 0.7158], ["H", "4e", 0.326, 0.7396, 0.2509], ["H", "4e", 0.3354, 0.0852, 0.9262], ["H", "4e", 0.4295, 0.1431, 0.3568], ["S", "4e", 0.1526, 0.5527, 0.3638]], "relaxed_in": "r²SCAN+rVV10", "starting_structure": "a measured one from the Crystallography Open Database"}, "ground_state": {"method": "r²SCAN+rVV10", "program": "dft", "energy_above_hull_meV_per_atom": 270, "magnetic_order": "none"}, "notes_on_the_results": {"notes": ["Every transition is moved up by 0.91 eV, which makes the least direct gap 1.73 eV, as in HSE06. The band gap in HSE06 is 1.68 eV, and without phonons nothing is absorbed between the two.", "The transition across r²SCAN+rVV10's least direct gap, at a point near k = (0.48, 0.02, −0.25), is forbidden or nearly so: its Kane energy 2|p|²/m is under 0.01 eV. The first transition at that point whose mean Kane energy is 1 eV or more lies 2.86 eV higher.", "Some polarisation reaches 1 per μm at 1.73 eV, and at 1.94 eV all of them do, a spread of 0.21 eV. The first polarisation lies at 39° from c and the last perpendicular to the bc plane, 51° apart.", "Up to 9 eV, the mean ε₂, smoothed by 0.1 eV, has 7 peaks, of which the lowest in energy and the most prominent are 1.0 at 2.1 eV, 1.6 at 3.0 eV, 6.9 at 4.9 eV and 3.2 at 8.1 eV.", "Light of 589 nm lies above the direct gap, so the index there is the real part of a complex one, which we haven't tested and which can change fast with the wavelength. The mean index doesn't rise from 656 nm to 486, where it is 2.22 and 2.16, so it has no Abbe number.", "Sunlight (AM1.5G) offers 23.0 mA/cm² above the band gap of 1.68 eV, of which a film 500 nm thick on a mirror, with no reflection at its front, absorbs 20.4 by direct transitions. With only the radiative loss of a perfect absorber with that gap, a film's efficiency would be 26.0%. That is as uncertain as the absorption near the edge.", "The shift exceeds the gap that it corrects, so the strength of the absorption near the edge is uncertain. Local fields would lower the index and the absorption most for light polarised perpendicular to its chains.", "The remaining notes are on the crystal's structure and ground state.", "Its volume ends 5% smaller than in the measured structure from which it began. The calculation leaves out thermal and zero-point expansion."]}, "run_times": {"this_property": ["HSE06 single point with band energies (80 atoms, 10 k-points, bands at 8 k-points): 56 s on 32 vCPUs (AMD EPYC).", "r²SCAN+rVV10 single point with independent-particle optics (80 atoms, 48 k-points, 380 bands, k·p interpolation between the k-points): 1.8 min on 16 vCPUs (Intel Xeon).", "r²SCAN+rVV10 single point with independent-particle optics (80 atoms, 48 k-points, 1 k-point for the optics, 97 empty bands): 77 s on 16 vCPUs (AMD EPYC).", "Together these used 78 vCPU-minutes."]}}